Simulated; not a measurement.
{"formula": "FeGaF5", "space_group": "Immm", "property": "dielectric response", "method": {"name": "r²SCAN+U (U = 2.5 eV on Fe) finite displacements for the vibrations and the Born charges, by forces and Berry phases, and HSE06 perturbation theory for the electronic permittivity, at 0 K, in its magnetic order and averaged over that order's domains", "program": "dft", "known_error": "In our tests of this method on magnetic insulators in which HSE06 gave a value, most of them with a U, the electronic permittivity was typically 5% from the measured one (12 crystals, whose mean errors reached 10%), and the static one typically 7% (15, many measured at room temperature, whose mean errors reached 21%)."}, "notes": ["Perturbation theory here doesn't take r²SCAN with spin, so the electronic permittivity is HSE06's, on the same structure.", "The indices and the reflectance, at normal incidence, hold well below the gap and above the vibrations, and the polarisability is by Clausius and Mossotti's relation. A single permittivity is a mean over directions, and the single index and the reflectance follow from the mean electronic permittivity. The principal indices are listed lowest first, and the birefringence is their spread.", "Tensors have x along a and y in the plane of a and b, and a Born tensor is that of the atom at its site's listed position, with a row for each direction of the field. An element's sites are numbered in the structure's order.", "The listed frequencies are harmonic, at Γ and transverse, with each degenerate set given once, and a negative one is imaginary. Stability away from Γ wasn't calculated.", "The remaining notes are on the crystal's structure and ground state.", "In our tests on five chlorides and bromides, the gap in r²SCAN with a U was up to 1.5 eV too narrow. We have tested no fluoride, whose gap may be several eV too narrow.", "r²SCAN+U can choose the wrong magnetic order, or give one to a crystal that really has none."], "caution": "Some of these results are doubtful; see the notes after them.", "values": {"static_permittivity": 7.95, "electronic_permittivity": 2.18, "ionic_permittivity": 5.77, "refractive_index": 1.48, "principal_refractive_indices": [1.47, 1.473, 1.482], "birefringence": 0.012, "reflectance_below_the_gap": 0.037, "electronic_polarisability_Å3_per_formula_unit": 5.98, "static_permittivity_tensor": [[9.52, 0, 0], [0, 8.88, 0], [0, 0, 5.44]], "electronic_permittivity_tensor": [[2.17, 0, 0], [0, 2.16, 0], [0, 0, 2.2]], "born_charges_e": [{"site": "Fe", "mean": 2.32, "tensor": [[2.41, 0, 0], [0, 1.91, 0], [0, 0, 2.65]]}, {"site": "Ga", "mean": 3.22, "tensor": [[3.2, 0, 0], [0, 3.19, 0], [0, 0, 3.28]]}, {"site": "F1", "mean": -1.14, "tensor": [[-1.91, 0, 0], [0, -0.84, 0], [0, 0, -0.68]]}, {"site": "F2", "mean": -1.1, "tensor": [[-1.17, 0, 0], [0, -1.46, 0], [0, 0, -0.68]]}, {"site": "F3", "mean": -1.1, "tensor": [[-0.68, 0, 0], [0, -0.67, 0], [0, 0, -1.95]]}], "infrared_active_frequencies_cm-1": [105, 138, 158, 182, 194, 232, 266, 270, 335, 474, 578, 659], "permittivity_that_each_adds": [1.35, 1.63, 0.32, 0.06, 0.33, 0.72, 0.67, 0.06, 0.01, 0.23, 0.29, 0.1], "other_optical_frequencies_cm-1": [-10, 177, 234, 267, 430, 602], "highest_polar_longitudinal_frequency_cm-1": 715}, "structure": {"cell": {"a": 3.707, "b": 6.289, "c": 7.632}, "sites": [["Fe", "2a", 0, 0, 0], ["Ga", "2c", 0.5, 0.5, 0], ["F", "2d", 0.5, 0, 0.5], ["F", "4h", 0, 0.3004, 0.5], ["F", "4i", 0, 0, 0.2535]], "relaxed_in": "r²SCAN+U (U = 2.5 eV on Fe)", "starting_structure": "a calculated one from the Alexandria database"}, "ground_state": {"method": "r²SCAN+U", "program": "dft", "energy_above_hull_meV_per_atom": 27, "magnetic_order": "antiferromagnetic"}, "notes_on_the_results": {"notes": ["Of the 5.77 that the ions add to the mean permittivity, 1.63 comes from the vibration at 138 cm⁻¹ (kinetic energy 54% F and 46% Fe), 1.35 from that at 105 cm⁻¹ (68% Fe, 19% F and 13% Ga) and 0.72 from that at 232 cm⁻¹ (73% F, 15% Ga and 12% Fe).", "The lowest optical vibration's kinetic energy is 100% F, and the highest one's 88% F and 12% Ga.", "The lowest frequency is too near zero to tell whether the crystal would distort, since for such a vibration a real one under 29 cm⁻¹ can't be told from an imaginary one.", "By site, the lowest vibration's kinetic energy is 59% F3 and 41% F2.", "The structure's symmetry forbids piezoelectricity.", "For comparison, the crystal was relaxed again and calculated wholly in PBEsol, with a U of 3.5 eV on Fe. Its volume there is 0.7% larger. Its gap on the k-mesh is then 2.73 eV. That gives a mean electronic permittivity of 2.40 and a static one of 9.87, with the lowest vibration at 22 cm⁻¹. That relaxation, and any run in PBEsol with phonons or Berry phases, count in this record's times, but not in its values."]}, "run_times": {"this_property": ["r²SCAN+U finite-difference Γ-point phonons with their ground state (14 atoms, 63 k-points, spin-polarised): 3.1 min on 16 vCPUs (Intel Xeon).", "r²SCAN+U single point with Berry-phase polarisation, 8 runs (14 atoms, 100 k-points, spin-polarised): 18 to 50 s each on 4 vCPUs (Intel Xeon), summing to 5.6 min.", "r²SCAN+U single point with Berry-phase polarisation, 7 runs (14 atoms, 100 k-points, spin-polarised): 16 to 32 s each on 16 vCPUs, summing to 2.5 min.", "HSE06 single point (14 atoms, 16 k-points, spin-polarised): 96 s on 16 vCPUs (Intel Xeon).", "HSE06 DFPT permittivity and Born charges with their ground state (14 atoms, 16 k-points, further k-points of its own for the field's response, spin-polarised): 3.1 min on 16 vCPUs (Intel Xeon).", "PBEsol+U single point, 4 runs (14 atoms, spin-polarised): from 6 s (32 k-points, light settings) to 12 s (63 k-points) on 4 vCPUs (AMD EPYC), summing to 34 s.", "PBEsol+U single point (14 atoms, 243 k-points, spin-polarised): 9 s on 16 vCPUs (AMD EPYC).", "PBEsol+U search for the lowest filling of the orbitals, 2 runs (14 atoms, 18 k-points, spin-polarised, light settings): 5 to 19 s each on 4 vCPUs (AMD EPYC).", "PBEsol+U relaxation (14 atoms, 63 k-points, spin-polarised, 6 steps): 11 s on 16 vCPUs (AMD EPYC).", "PBEsol+U single point with band energies, 2 runs (14 atoms, 243 k-points, spin-polarised): 11 s (bands at 5 k-points) and 12 s (bands at 89 k-points) on 16 vCPUs (AMD EPYC).", "PBEsol+U DFPT Γ-point phonons, permittivity and Born charges with their ground state (14 atoms, 100 k-points, further k-points of its own for the field's response, spin-polarised): 73 s on 16 vCPUs (Intel Xeon).", "Together these used 3.7 vCPU-hours."]}}